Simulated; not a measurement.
{"formula": "Ga3O3(AsO4)", "space_group": "R3m", "property": "Bader charges", "method": {"name": "r²SCAN, with Bader's analysis of the density", "program": "our DFT code", "known_error": "In our tests on over 100 crystals, our DFT code's and VASP's mean charges of an element differed by 0.01 e in the median, and by about 0.3 e at most, in perchlorates, where our DFT code's match a calculation with all the electrons."}, "notes": ["A Bader charge is not an oxidation state: in a salt it's usually smaller, and in an alloy it also counts how the atoms share the space.", "Our own script averages the atoms' charges, and gives any maximum of the density on a bond between two like atoms of a non-metal or metalloid to those atoms.", "The remaining notes are on the crystal's structure and ground state.", "The gap in r²SCAN is typically 20 to 30% too narrow, by our tests."], "values": {"mean_charges_e": {"Ga": 2.03, "As": 2.92, "O": -1.29}, "mean_basin_volumes_Å3": {"Ga": 7.9, "As": 7.4, "O": 13.7}}, "structure": {"cell": {"a": 8.02, "c": 6.842}, "sites": [["Ga", "9b", 0.1281, 0.8719, 0], ["As", "3a", 0, 0, 0.5887], ["O", "3a", 0, 0, 0.8407], ["O", "9b", 0.2064, 0.7936, 0.7751], ["O", "9b", 0.2168, 0.7832, 0.2048]], "relaxed_in": "r²SCAN", "starting_structure": "a calculated one, made by putting other elements into a structure from the Materials Project or the Crystallography Open Database and relaxing it with the learned potential PET-OMat"}, "ground_state": {"method": "r²SCAN", "program": "our DFT code", "energy_above_hull_meV_per_atom": 16, "magnetic_order": "none"}, "run_times": {"this_property": ["Our DFT code, r²SCAN single point with Bader charges (11 atoms, 7×7×7 k-mesh): 18 s on 4 vCPUs (AMD EPYC)."]}}